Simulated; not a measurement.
{"formula": "Rb2TlMgF5", "space_group": "Immm", "property": "effective masses", "method": {"name": "r²SCAN without spin–orbit coupling or phonons, as the bare bands' conductivity masses, averaged over each edge's carriers at 300 K", "program": "The DFT code and BoltzTraP2 26.3.1", "known_error": "Without spin–orbit coupling, masses in compounds of Tl, Pb, Bi, Po or At can be far off, and in our tests on two lead chalcogenides were about four times the measured ones or more."}, "notes": ["A carrier's mass is the harmonic mean over directions.", "The distance to the next band is the least at one k-point, among the states within 0.1 eV of the edge.", "Spin–orbit coupling on its heavy atoms can change the masses markedly.", "Values are capped at 50 mₑ. A heavier mass is only rough, and the interpolation's noise can make it far too light.", "Coordinates of k are in the reciprocal axes of the conventional cell.", "The remaining notes are on the crystal's structure and ground state.", "Without spin–orbit coupling, the gap in r²SCAN of a halide of Tl or Pb is typically about 10% too narrow.", "With spin–orbit coupling a gap in r²SCAN is usually too narrow, so it needn't be nearer the real one than the gap without."], "caution": "Some of these results are doubtful; see the notes after them.", "structure": {"cell": {"a": 3.998, "b": 6.229, "c": 12.791}, "sites": [["Rb", "4i", 0, 0, 0.2819], ["Tl", "2b", 0, 0.5, 0.5], ["Mg", "2d", 0.5, 0, 0.5], ["F", "2c", 0.5, 0.5, 0], ["F", "8l", 0, 0.2734, 0.1123]], "relaxed_in": "r²SCAN", "starting_structure": "a calculated one from the Alexandria database"}, "values": {"electron_mass_mₑ": 0.93, "electron_masses_by_direction_mₑ": {"along a": 0.83, "along c": 0.94, "along b": 1.1}, "electron_density_of_states_mass_mₑ": 0.9, "effective_density_of_conduction_states_at_300_K_per_cm3": 2.2e+19, "conduction_bottom_at": "zone-boundary point k = (0, 0, 1)", "distance_to_the_next_conduction_band_eV": 2.1, "hole_mass_mₑ": 2.4, "hole_masses_by_direction_mₑ": {"along b": 0.93, "along a": 5.2, "along c": "over 50"}, "hole_density_of_states_mass_mₑ": 5.5, "effective_density_of_valence_states_at_300_K_per_cm3": 3.3e+20, "valence_top_at": "zone-boundary point k = (0, 0.5, 0.5)", "distance_to_the_next_valence_band_eV": 0.95}, "ground_state": {"method": "r²SCAN", "program": "dft", "energy_above_hull_meV_per_atom": 52, "magnetic_order": "none"}, "notes_on_the_results": {"notes": ["Holes, whose edge lies at the zone-boundary point k = (0, 0.5, 0.5): 0.93 mₑ along b, 5.18 along a and 11000 along c, with a harmonic mean of 2.36. Their density-of-states mass, with all bands and valleys, is 5.54 mₑ. At the edge's own wavevector, the next band lies 1.16 eV lower. Among the states within 0.1 eV of the edge, that vertical distance falls to about 0.95 eV.", "HSE06 puts the valence top at zone-boundary point k = (0.5, 0.5, 0.5), so the holes' masses may differ from these."]}, "run_times": {"this_property": ["r²SCAN single point with band energies, 2 runs (9 atoms, 72 k-points): 7 s (bands at 1 k-point) and 13 s (bands at 77 k-points) on 4 vCPUs (Intel Xeon).", "r²SCAN single point with band energies, 4 runs (9 atoms, 72 k-points): from 6 s (bands at 255 k-points) to 12 s (bands at 320 k-points) on 16 vCPUs (Intel Xeon), summing to 37 s.", "BoltzTraP2, band interpolation and Boltzmann transport (9 atoms, 2 bands, 519 irreducible k-points): 5 s on 4 vCPUs (Intel Xeon).", "Together these used 12 vCPU-minutes."]}}